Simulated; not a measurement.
{"formula": "La2GdMg3Ir2Pd", "space_group": "Amm2", "property": "magnetic ground state among collinear orders", "method": {"name": "r²SCAN", "program": "dft", "known_error": "On compounds whose moments are Gd's in our tests, it told rightly whether a magnet has a net moment or is an antiferromagnet in 74 of 88, and gave a net moment to 14 of the 68 antiferromagnets. Its competing phases and elements may have used any of our builds. Put on one zero, their energies agreed within 0.13 meV per atom in nine of ten, but about one magnetic run in fifty ended in another state."}, "notes": ["The moments are spins alone, and a site's is that within a sphere whose radius is about 0.4 of its atom's shortest bond.", "The values with spin–orbit coupling rest on a further run, with no atom moved and the spins started along c. All the others leave it out.", "The polarisation is averaged over about 0.1 eV.", "r²SCAN can choose the wrong magnetic order in a metal."], "caution": "Some of these results are doubtful; see the notes after them.", "structure": {"cell": {"a": 4.102, "b": 13.067, "c": 7.474}, "sites": [["La", "4d", 0, 0.2124, 0], ["Gd", "2a", 0, 0, 0.3696], ["Mg", "2b", 0.5, 0, 0.0336], ["Mg", "4e", 0.5, 0.1174, 0.6643], ["Ir", "4e", 0.5, 0.1626, 0.2872], ["Pd", "2a", 0, 0, 0.7823]], "relaxed_in": "r²SCAN", "starting_structure": "a calculated one from the Open Quantum Materials Database"}, "values": {"magnetic_order": "ferromagnetic", "kind_of_order_is_decided_in_this_method": false, "net_moment_μB_per_formula_unit": 7.4, "magnetisation_T": 0.43, "site_moments_μB": {"Gd": 7.1, "Ir": -0.04}, "spin_polarisation_at_fermi_level_percent": 7, "with_spin_orbit": {"sizes_of_spin_moments_μB": {"Gd": 7.07}, "net_spin_moment_μB_per_formula_unit": 7.33}, "without_it_on_the_same_k_points": {"sizes_of_spin_moments_μB": {"Gd": 7.11}, "net_spin_moment_μB_per_formula_unit": 7.38}, "list_of_orders": [{"order": "parallel spins", "energy_meV_per_magnetic_atom": 0}, {"order": "spins opposed in all of the Gd–Gd pairs at 4.10 Å, none at 7.47 Å and none at 7.53 Å", "energy_meV_per_magnetic_atom": 0.2}, {"order": "spins opposed in all of the Gd–Gd pairs at 4.10 Å, none at 7.47 Å and all at 7.53 Å", "energy_meV_per_magnetic_atom": 3.5}, {"order": "spins opposed in none of the Gd–Gd pairs at 4.10 Å, all at 7.47 Å and half at 7.53 Å", "energy_meV_per_magnetic_atom": 4.0}]}, "ground_state": {"method": "r²SCAN", "program": "dft", "energy_above_hull_meV_per_atom": 3}, "notes_on_the_results": {"notes": ["By their coarse meshes of k-points, the list's energies can be several meV off.", "The magnetic order is undecided, since the lowest states are too close to rank with confidence. One of them has opposed spins and no net moment, and the values are for another.", "This is the lowest state found from six collinear starts. The list's distances and energies, per Gd, are from rougher runs with fewer k-points, on the structure relaxed from parallel spins. With the full k-points, and relaxed only where that promised a gain, the best other state lies 1.6 meV per Gd higher. The list leaves out further states, from +4.1 up."]}}